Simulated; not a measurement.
{"formula": "PrNiGa2", "space_group": "Cmmm", "property": "plasma frequency and Fermi velocity", "method": {"name": "r²SCAN", "program": "Our DFT code and BoltzTraP2 26.3.1", "known_error": "In our tests on 28 metals, its plasma frequencies missed the measured ones by 13% in the median and were mostly too high, most of all in the magnets Fe and FeSn, at 1.7 and 2.6 times the measured."}, "notes": ["BoltzTraP2 interpolated the bands from 600 irreducible k-points. The sums over the Fermi surface are at 300 K, without spin–orbit coupling. The plasma frequency is Drude's, unscreened. All electrons are taken to have one mean free path λ, which isn't calculated. Correlations that make electrons heavier are left out.", "The remaining notes are on the crystal's structure and ground state.", "Pr is calculated as trivalent, with its 4f electrons held in the core, so their moment and levels are left out. Its PAW file is pslibrary's, regenerated with an added f projector that was set by agreement with VASP."], "caution": "The crystal's structure or ground state is in some doubt; see the notes after the results.", "values": {"plasma_frequency_eV": 4.32, "rms_fermi_velocity_1e5_m_per_s": 4.82, "resistivity_times_mean_free_path_1e-16_ohm_m2": 13.2, "lowest_plasma_frequency_eV": 2.2, "highest_plasma_frequency_eV": 5.21, "resistivity_times_mean_free_path_along_best_axis_1e-16_ohm_m2": 8.87, "resistivity_times_mean_free_path_along_worst_axis_1e-16_ohm_m2": 45.5}, "structure": {"cell": {"a": 4.2, "b": 17.452, "c": 4.185}, "sites": [["Pr", "4i", 0, 0.3581, 0], ["Ni", "4j", 0, 0.0719, 0.5], ["Ga", "2a", 0, 0, 0], ["Ga", "2c", 0.5, 0, 0.5], ["Ga", "4j", 0, 0.209, 0.5]], "relaxed_in": "r²SCAN", "starting_structure": "a calculated one from the Materials Project"}, "ground_state": {"method": "r²SCAN", "program": "our DFT code", "energy_above_hull_meV_per_atom": 0, "magnetic_order_without_4f_moments": "none"}, "notes_on_the_results": {"notes": ["The plasma frequency is 5.21 eV along c, 4.90 along a and 2.20 along b, with a root mean square of 4.32. On their own k-mesh, these sums have 0.59 states per eV and atom at the Fermi level.", "The resistivity times λ is 8.87 × 10⁻¹⁶ Ω m² along c, 10.8 along a and 45.5 along b, with a harmonic mean of 13.2.", "The remaining notes are on the crystal's structure and ground state.", "Learned potentials relaxed some other structures of this formula and put them higher, and DFT didn't calculate them, so one may still be lower."]}, "run_times": {"this_property": ["Our DFT code, r²SCAN single point with band energies (8 atoms, 320 k-points, bands at 102 k-points): 17 s on 4 vCPUs (AMD EPYC).", "Our DFT code, r²SCAN single point with band energies, 4 runs (8 atoms, 320 k-points): from 10 s (bands at 238 k-points) to 18 s (bands at 600 k-points) on 16 vCPUs (AMD EPYC), summing to 51 s.", "BoltzTraP2, band interpolation and Boltzmann transport, 3 runs (8 atoms, 8 bands): from 5 s (102 irreducible k-points) to 8 s (600 irreducible k-points) on 4 vCPUs (AMD EPYC), summing to 19 s.", "Together these used 16 vCPU-minutes."]}}